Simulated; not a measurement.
{"formula": "NdCuS2", "space_group": "P2_1/c", "property": "point defect", "of": {"defect": "Mg on Cu's site"}, "method": {"name": "HSE06 supercell at one k-point, with the atoms held where r²SCAN left them after a search in PBEsol, and corrected for its size", "program": "VASP 6.6.1, with our DFT code for the band gap and the permittivities, and pydefect 0.10.1 for the correction"}, "notes": ["Charges from +1 to −1 were calculated, in a supercell of 48 atoms whose images lie 9.7 Å apart. There, at one mean-value k-point, away from Γ, VASP relaxed ten defect structures with PBEsol, and then, with r²SCAN, the best at each charge that the defect held. A relaxation stops, often at its first step in the second functional, once it is predicted to gain under 4 meV more in the first or 8 meV in the second, and that gain is counted. One that runs out of steps may have up to 50 meV left. The size correction (after Kumagai and Oba) uses a static permittivity of 16.0 to 19.3 by axis.", "Only the nearest neighbours are listed, so longer bonds may be left out.", "A shallow level's depth isn't the hybrid's own, since the model takes its mass and permittivity from the study in r²SCAN.", "The remaining notes are on the crystal's structure and ground state.", "Nd is calculated as trivalent, with its 4f electrons held in the core, so their moment and levels are left out. Its PAW file is pslibrary's, regenerated with an added f projector that was set by agreement with VASP.", "r²SCAN puts Cu's and Ag's filled d levels too high, so such a compound's gap is typically 0.6 to 1.1 eV too narrow, and can close."], "caution": "Some of these results are doubtful; see the notes after them.", "values": {"host_band_gap_eV": 2.07, "stable_charges": [1, 0], "transition_levels": [{"charges": "+1/0", "above_valence_band_eV": 2.05, "below_conduction_band_eV": 0.02, "kind": "shallow donor"}]}, "structure": {"cell": {"a": 6.522, "b": 7.19, "c": 6.863, "beta": 97.74}, "sites": [["Nd", "4e", 0.191, 0.0514, 0.3013], ["Cu", "4e", 0.4232, 0.6594, 0.4465], ["S", "4e", 0.0861, 0.7256, 0.4983], ["S", "4e", 0.4128, 0.1154, 0.7239]], "relaxed_in": "r²SCAN", "starting_structure": "a measured one from the Crystallography Open Database"}, "ground_state": {"method": "r²SCAN", "program": "our DFT code", "energy_above_hull_meV_per_atom": 0, "magnetic_order_without_4f_moments": "none"}, "notes_on_the_results": {"notes": ["VASP then ran HSE06 on two of the defect's structures and on the perfect cell, with the atoms held. Those are the states that were stable in r²SCAN or might become so, and the hybrid hasn't tested any other charge. The valence-band top is the perfect cell's highest level, moved by r²SCAN's step from its k-point to the true top, and the gap of 2.1 eV is HSE06's by our DFT code. The 4f electrons of Nd are held in the core, so any band edge, level or trapping that they would bring is left out.", "As the Fermi level rises through the gap, the defect's charge goes from +1 to 0. (+1/0) is shallow: no deeper state of its electron was found, and a hydrogen-like model with a calculated band mass of 0.45 free-electron masses binds it by roughly 0.019 eV. No negative state was found to be stable in the gap.", "Counting from the valence-band top, the study from r²SCAN's energies, in the same gap, has (+1/0) shallow, about 0.019 eV from the conduction-band bottom by a hydrogen-like model.", "At a charge of +1, it has 4 S at 2.35 to 2.53 Å and 1 Cu at 2.79 Å, where Cu had 4 S at 2.32 to 2.49 Å and 1 Cu at 2.57 Å, and lies 0.3 Å off the site.", "At a charge of −1 the extra electrons spread widely from each of the search's usual starting structures that settled in PBEsol, whose conduction band lies too low. So four distorted starting structures were relaxed again at a k-point where that band lies 0.23 eV higher. None gave a settled structure with those electrons localised in the gap. A DX centre isn't ruled out.", "The remaining notes are on the crystal's structure and ground state.", "Learned potentials relaxed some other structures of this formula and put them higher, and DFT didn't calculate them, so one may still be lower."], "on_the_method": {"known_error": "Twenty donors' levels were 0.13 eV from measured ones on average, but the eight deeper than 0.1 eV were 0.3 off and the worst 1.2."}}, "run_times": {"this_property": ["Our DFT code, r²SCAN single point (16 atoms, 36 k-points): 8 s on 4 vCPUs (AMD EPYC 9R45).", "Our DFT code, HSE06 single point with band energies (16 atoms, 54 k-points, bands at 1 k-point): 3.1 min on 16 vCPUs (AMD EPYC).", "Our DFT code, r²SCAN single point with band energies (16 atoms, 60 k-points, bands at 4 k-points): 22 s on 4 vCPUs (AMD EPYC).", "Our DFT code, r²SCAN DFPT Γ-point phonons, permittivity and Born charges with their ground state (16 atoms, 90 k-points, 384-point k-mesh for the field's response in a reduced basis): 13 min on 16 vCPUs (AMD EPYC).", "pydefect, finite-size charge corrections, 10 runs: 2 to 4 s each on 4 vCPUs (AMD EPYC), summing to 33 s.", "Its runs, timed or not, include those on the perfect crystal, and the semilocal search for the defect's structures."]}}